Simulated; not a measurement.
{"formula": "Ba2CaWN4", "space_group": "Fddd", "property": "lattice thermal conductivity", "of": {"temperature_K": 300}, "method": {"name": "the phonons' Boltzmann equation with three-phonon, four-phonon and isotope scattering, and wave-like tunnelling between branches, on forces from r²SCAN", "program": "The DFT code, and phono3py 4.13, with our own scripts for the force constants, the four-phonon rates and the isotopes' scattering", "known_error": "In our test of r²SCAN near 300 K on 7 crystals with such strongly damped phonons, it was typically a factor of 1.4 from the measured value, and mostly too low. Our first tests had four-phonon rates from the quartic constants alone. With this record's method, on r²SCAN's or r²SCAN+rVV10's forces from the DFT code, 68 crystals' conductivities near 300 K lay a median of 12% above their measured values, and missed them by a factor of 1.3 on average. Most of those have no molecular ion."}, "notes": ["The conductivity is a mean over directions, for the perfect lattice as it is at 0 K, whether or not that survives to this temperature.", "The force constants were fitted to the forces in 46 randomly displaced supercells, with Born charges found by perturbation theory with r²SCAN.", "The strongest bonds set the cubic forces' share, which says little of a loosely held atom.", "The carriers' medians are weighted by the heat that each mode carries, and that of the free path needn't be the product of the other two. These medians follow whichever modes still carry the heat, so more scattering can raise them.", "Branches are counted from the lowest at each wavevector.", "The phonons' mesh has 180 wavevectors, and a listed mode's share of the heat is that of all its equivalent wavevectors together. The modes nearest Γ also stand for the longer waves that the mesh misses, so their shares, and those of the lowest frequencies, depend on the mesh. The four-phonon rates are sampled at random, so the lifetime and share of a mode that is scattered mostly that way can be far off.", "Tunnelling between branches is in the conductivity, and is left out of the shares of the heat and of the medians.", "The grains' walls are taken to scatter every phonon. The values by axis within one grain have the bulk crystal's tunnelling.", "An element's sites are numbered in the order in which the structure lists them.", "Wavevectors q are in the reciprocal axes of the conventional cell.", "The values leave out spin–orbit coupling.", "The remaining notes are on the crystal's structure and ground state.", "A real form can lie above another if it is made at high pressure or temperature. DFT can also misrank two forms, as r²SCAN puts rutile above anatase, and hcp Co above bcc.", "The gap in r²SCAN is typically 20 to 30% too narrow, by our tests."], "caution": "Some of these results are doubtful; see the notes after them.", "values": {"conductivity_W_per_m_K": 0.86, "conductivity_by_axis_W_per_m_K": {"a": 0.96, "b": 0.83, "c": 0.78}, "isotopically_pure_conductivity_W_per_m_K": 0.86, "conductivity_in_100_nm_grains_W_per_m_K": 0.81, "conductivity_by_axis_within_one_100_nm_grain_W_per_m_K": {"a": 0.92, "b": 0.79, "c": 0.72}, "frequency_below_which_heat_is_carried_in_100_nm_grains_cm-1": {"50%": 71, "90%": 379}, "percent_of_heat_by_the_lowest_three_branches_in_100_nm_grains": 38, "lattice_thermal_diffusivity_mm2_per_s": 0.46, "isochoric_heat_capacity_MJ_per_m3_K": 1.85, "heat_carriers": {"median_free_path_nm": 1.4, "median_speed_km_per_s": 1.7, "median_lifetime_ps": 1.3, "percent_of_heat_capacity_that_carries_half_the_heat": 2.6}, "frequency_below_which_heat_is_carried_cm-1": {"50%": 55, "90%": 369}, "percent_of_heat_by_frequency_cm-1": {"0 to 50": 46, "50 to 100": 16, "100 to 150": 9, "150 to 200": 6, "200 to 250": 4, "250 to 300": 3, "300 to 350": 3, "350 to 400": 6, "400 to 450": 3, "over 450": 4}, "percent_of_heat_by_branch": {"1": 17, "2": 16, "3": 11, "4": 2, "5": 4, "6": 1, "7 to 96": 48}, "modes_that_carry_the_most_heat": [{"branch": 3, "at": "q = (0, 0, 1/3)", "equivalent_wavevectors": 2, "frequency_cm-1": 26, "speed_km_per_s": 4.1, "lifetime_ps": 14, "percent_of_heat": 6.0}, {"branch": 1, "at": "q = (0, 1/3, 1/3)", "equivalent_wavevectors": 4, "frequency_cm-1": 26, "speed_km_per_s": 2.2, "lifetime_ps": 9.8, "percent_of_heat": 3.0}, {"branch": 2, "at": "q = (0, 1/3, 0)", "equivalent_wavevectors": 2, "frequency_cm-1": 23, "speed_km_per_s": 2.6, "lifetime_ps": 8.3, "percent_of_heat": 2.3}, {"branch": 1, "at": "q = (0, 0, 1/3)", "equivalent_wavevectors": 2, "frequency_cm-1": 15, "speed_km_per_s": 2.4, "lifetime_ps": 16, "percent_of_heat": 2.3}, {"branch": 1, "at": "q = (1/5, 0, 0)", "equivalent_wavevectors": 2, "frequency_cm-1": 16, "speed_km_per_s": 2.5, "lifetime_ps": 15, "percent_of_heat": 2.3}, {"branch": 2, "at": "q = (1/5, 1/3, 0)", "equivalent_wavevectors": 4, "frequency_cm-1": 29, "speed_km_per_s": 2.5, "lifetime_ps": 5.9, "percent_of_heat": 2.3}, {"branch": 3, "at": "q = (1/5, 0, 0)", "equivalent_wavevectors": 2, "frequency_cm-1": 28, "speed_km_per_s": 4.3, "lifetime_ps": 4.9, "percent_of_heat": 2.3}, {"branch": 1, "at": "q = (1/5, 0, 1/3)", "equivalent_wavevectors": 4, "frequency_cm-1": 19, "speed_km_per_s": 2.1, "lifetime_ps": 11, "percent_of_heat": 2.2}], "heat_capacity_weighted_anharmonic_linewidth_percent_of_frequency": 5.3, "cubic_forces_at_classical_thermal_displacements_percent_of_harmonic": 14, "four_phonon_percent_of_heat_carrying_phonons_scattering": 23, "tunnelling_percent_of_conductivity": 49}, "structure": {"origin_choice": 2, "cell": {"a": 10.842, "b": 11.998, "c": 17.967}, "sites": [["Ba", "16e", 0.3049, 0.125, 0.125], ["Ba", "16g", 0.125, 0.125, 0.5133], ["Ca", "16g", 0.125, 0.125, 0.2859], ["W", "16f", 0.125, 0.3825, 0.125], ["N", "32h", 0.0147, 0.0261, 0.3828], ["N", "32h", 0.1163, 0.2919, 0.2093]], "relaxed_in": "r²SCAN", "starting_structure": "a measured one from the Crystallography Open Database"}, "ground_state": {"method": "r²SCAN", "program": "dft", "energy_above_hull_meV_per_atom": 12, "magnetic_order": "none"}, "notes_on_the_results": {"notes": ["The isotopes' scattering is by Tamura's formula, with each atom's density of modes from our own sum over 10,416 wavevectors, in place of phono3py's widths.", "The four-phonon rates are our own sum of the golden rule. Beside the quartic constants, their amplitude has the cubic ones in second order, which cancel much of the quartic term where stiff bonds swing.", "Resonances, which the three-phonon rates already count, are subtracted from the four-phonon ones, and a rate that then falls below zero is set to zero.", "The conductivity along b and c may not be converged, since the mesh of phonons has no more wavevectors along b and c than the coarser one that checks it.", "The conductivity would be 24% higher without four-phonon scattering, and 3% higher in the relaxation-time approximation.", "Our own correction for the longest sound waves, which phono3py's mesh samples poorly, gives 7% of the conductivity.", "Tunnelling isn't calculated again for the mean values without four-phonon scattering, with one isotope of each element and in grains, but is held at 0.42 W/(m K).", "By the fitted force constants, the lowest optical mode at Γ is 49 cm⁻¹, with 87% of its kinetic energy on Ba (85% on Ba1) and 12% on Ca; and the lowest mode of the waves that double the cell, at the zone-boundary point q = (0, 0, 1), is 23 cm⁻¹, with 56% of its kinetic energy on Ba (47% on Ba1), 21% on W and 14% on N (13% on N2). Under 40 cm⁻¹ the fit can be off by tens of cm⁻¹, and can hide a weak instability.", "At 300 K its phonons are strongly damped. Heat then also shifts their frequencies, which is left out, and can change the value by a third or more.", "A separate calculation of its harmonic spectrum, by frozen waves, found no imaginary mode at its own wavevectors.", "The remaining notes are on the crystal's structure and ground state.", "The crystal lies 12 meV per atom above another structure of this formula, one built by analogy with a form of Ba₂CaMoN₄, in space group Pbca."]}, "run_times": {"this_property": ["Drawing of randomly displaced supercells: 2 s on 4 vCPUs (Intel Xeon).", "r²SCAN single point, 50 runs: from 13 s (128 atoms, 1 k-point) to 62 s (160 atoms, 4 k-points) on 16 vCPUs (AMD EPYC), summing to 23 min.", "r²SCAN DFPT permittivity and Born charges with their ground state (32 atoms, 32 k-points, further k-points of its own for the field's response): 61 s on 16 vCPUs (AMD EPYC).", "phono3py and our own script, phonon Boltzmann transport with three-phonon scattering and randomly sampled four-phonon processes, after a fit of force constants to given forces (32 atoms, 180 three-phonon q-points): 13 min on 16 vCPUs (AMD EPYC).", "Together these used 9.9 vCPU-hours."]}}